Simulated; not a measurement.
{"title": "A matched pair for the selective deposition of Mo: Mo(NMe₂)₄, with no inhibitor, on Mo(110) and on AlN", "precursor": "Mo(NMe₂)₄ [tetrakis(dimethylamido)molybdenum]", "co-reactant": "H₂ [hydrogen]", "series": ["Selective deposition: each precursor, with no inhibitor, on two surfaces. The first is bare Mo(110), and the second is AlN(0001), with NH₂ on three in four of the top Al atoms and NH₃ on the rest", "Selective deposition: Mo(NMe₂)₄ [tetrakis(dimethylamido)molybdenum], with no inhibitor, on two surfaces. The first is bare Mo(110), and the second is each member in turn"], "method": "Plane-wave PAW DFT, on periodic slabs. Learned potentials quenched any glass and proposed the poses and paths, and r²SCAN+rVV10 refined the lowest, so it gives the structures, bond lengths and charges. The other functionals' energies are single points on those structures, with hybrids only where the slab has a gap. A lower pose or path may exist, and only a few sorts of first reaction were searched.", "known_errors": "Such calculations failed our test of whether they predict a measured selectivity. A kinetic rule, which we fixed beforehand, turned their energies into a call of growth on one surface, on the other, or with no selectivity. It was right for 22 of 50 published cases (44%), where always saying “no selectivity” is right for 25. Of the 25 selective cases it got 6 and had 3 backwards, and it called 9 of the other 25 selective. Where all the functionals agreed it was right for 19 of 38. On 24 further cases it got 11, as does that same guess. This tests the slabs, the energies and that rule together, and says nothing of any one energy's accuracy. The simpler comparisons of rates that are given here weren't tested themselves, and neither they nor the methods' agreement should be read as a forecast of whether or where a film grows. Each surface is one small, ideal patch, which is taken to stay as it is. A rate is that of the most reactive site that was found, however scarce, so a face with few such sites can seem as reactive as one with many. Steps, grain boundaries, dirt, later reactions, the precursor's decomposition in the gas and the growth of nuclei are left out, so a ratio of first steps' rates isn't a film's selectivity. This method's transition states missed our check against measurements: r²SCAN+rVV10 put 18 of 19, mostly of small molecules on silicon and metals, lower against the gas than experiments do, and was off by 0.38 eV on average (76% of their mean size, or 3.7 decades in a rate at 250 °C), and rev-vdW-DF2 by 0.30 eV (59%). A second check judged r²SCAN+rVV10's mean errors by pass marks that we fixed beforehand. Its measurements are mostly of small molecules, and its desorptions mostly of weakly bound ones, near 200 K. The 55 free-energy barriers to desorption from metals were 22% off, mostly too high, which passes, but is no better than guessing one value for all (rev-vdW-DF2 was 30% off, mostly too low, and misses). Without Au and Ag r²SCAN+rVV10's error is 32%, which would miss. The 31 on bare oxides and graphite were 18% off, which passes (rev-vdW-DF2 was 29% off, and misses). The 20 prefactors of desorption were 1.5 decades off, mostly too high, which only just passes, but is no better than guessing one value for all. The 16 free-energy barriers to a first reaction on metals were 26% off, mostly too low, which misses (rev-vdW-DF2 was 26% off, mostly too low, and misses). The 14 free-energy barriers to a layer's decomposition on metals were 51% off, mostly too high, which misses, and is no better than guessing one value for all (rev-vdW-DF2 was 50% off, and misses). The worst was four times too high, in a perfect layer that left its fragments no free site, and 3 more layers gave no value. The 10 chances that a precursor reacts at a collision were 4.2 decades off, too high in 8, which misses, and is no better than guessing one value for all (rev-vdW-DF2 was 4.0 decades off, too high in 8, and misses). About half of those references are our estimates from the dose that saturates a face, whereas the calculation is for its best site. The 12 chances that H₂ or CH₄ reacts at a collision with a metal were 1.6 decades off, too high in 12, which passes (rev-vdW-DF2 was 1.0 decades off, too high in 10, and passes). The 43 full layers' densities were 27% off, which misses. On metals the outcome was right for 42 of 43 molecules that react on heating, and 18 of 27 that leave whole, which misses. Another 5 of its slowest cases hadn't ended. No rate was checked for a precursor of Mo, Ru or Hf, on a native oxide, or for any precursor on a layer.", "definitions": "Energies are electronic ones, in eV, with no zero-point term. A binding energy, a top and a reaction energy count from the surface and the molecule apart, and are negative where they lie lower. A reaction's top is its highest saddle, or what stands in for one, and its products may lie higher still. Its barrier is that top above the whole molecule's bound state, as it's given. No barrier was searched between that state and the gas or a path's start, so the desorption barrier is taken as the binding's size. A reaction's values are those of the site where its path was followed, and its product may lie lower at another. A table of the fastest reaction's rates takes each method's own fastest at each temperature. A star marks what is bound to the surface, and ·H a molecule or ligand that has taken up a hydrogen.", "rates": {"about": "Rates are by transition-state theory, from each named method's energies on r²SCAN+rVV10's structures, with a value for each temperature. The spread is the range of the methods' logarithms. rev-vdW-DF2 and optB88-vdW are close kin, so their agreement shows little. Gases are ideal, with their translation, rigid rotation, symmetry number and spin. Calculated vibrations are r²SCAN+rVV10's harmonic ones, of the whole molecule and of the surface's light atoms that it engages. A small imaginary one counts as real, and any under 50 cm⁻¹ is raised to that. Estimated vibrations come from a rule of ours, which turns a gas's rigid motions into soft vibrations and is fitted to calculated ones, so their prefactors are only typical ones. On 919 calculated states, most of them outside that fit, it misses the free energy's thermal part by 12% on average (about 13-fold in a rate at 280 °C), and by far more with bulky ligands, so it's shifted to match a like calculated state where there is one. Every site is taken to cover 0.2 nm², to match the calculated one, to ignore its neighbours and to trap each molecule that strikes it while it's empty. Desorption follows from that by detailed balance. “At once” marks a constant over kT/h, about 10¹³ s⁻¹, where this theory fails and no spread is given. A reaction's rate is how fast an unreacted site is converted for good, if that were its only reaction. A product can fall back until its by-product leaves, or until a further step uses it up, which is assumed to take a second. Only the time that a site spends unreacted is counted, so a rate can exceed that step's. An H atom that splits off an arriving molecule on a metal is assumed not to return. The rate includes the wait for a molecule, so it can't exceed the collisions, and methods that all reach that limit may still differ on the barrier. Tunnelling, other conformers and a weakly bound molecule's free gliding are left out, so the spread isn't the whole error. These are single steps on an ideal face, and not rates of growth.", "celsius": [150, 250, 350], "pressures_Pa": {"precursor": 10, "co-reactant": 100}}, "surfaces": {"Mo(110)": {"is": "bare Mo(110)", "work_function_eV": {"r²SCAN+rVV10": 4.74}}, "AlN": {"is": "AlN(0001), with NH₂ on three in four of the top Al atoms and NH₃ on the rest", "note": "The slab is undoped, so the field of the crystal's spontaneous polarisation isn't screened by carriers. Its lowest empty level lies at its back, which narrows its gap and can take an adsorbate's electron.", "slab's_band_edges_from_the_vacuum_eV": {"r²SCAN+rVV10": {"highest_filled": -5.23, "lowest_empty": -2.35}, "HSE06-D3(BJ)": {"highest_filled": -5.87, "lowest_empty": -2.41}}}}, "precursor_on_the_clean_surfaces": {"Mo(110)": {"cell": "1.12 nm², 64 atoms before the gas, 3×3 k-points and 510 eV", "doubts": ["Some of these results are doubtful; see the notes after them."], "whole_molecule": {"held_by": "4 bonds between its Mo and the face's Mo and 3 bonds between its N and the face's Mo", "shortest_distances_Å": {"its Mo to the face's Mo": 2.58, "its N to the face's Mo": 2.17}, "its_most_stretched_bond": "Mo–N, by 21%", "bader_charge_of_the_bound_molecule_e": -1.09, "binding_energy_eV": {"r²SCAN+rVV10": -4.32, "rev-vdW-DF2": -3.89, "optB88-vdW": -3.87, "spread": "0.45 eV (10%)"}, "vibrations": "calculated", "desorption": {"log10_prefactor_per_second_at_250_C": 22.2, "log10_rate_constant_per_second": {"r²SCAN+rVV10": [-28.9, -19.1, -12.5], "rev-vdW-DF2": [-23.8, -15.0, -9.1], "optB88-vdW": [-23.6, -14.8, -8.9], "spread": [5.3, 4.3, 3.6]}}}, "fastest_reaction_by_r²SCAN+rVV10_at_250_C": {"equation": "Mo(NMe₂)₄ → C₈H₂₃MoN₄* + H*, by C–H scission", "doubts": ["Some of these results are doubtful; see the notes after them."], "sort": "scission of one of its C–H bonds", "lengths_at_its_top_Å": {"C–H, parting": 1.52}, "bader_charge_of_the_gas's_atoms_at_its_end_e": -1.89, "barrier_eV": {"r²SCAN+rVV10": 0.38, "rev-vdW-DF2": 0.35, "optB88-vdW": 0.45, "spread": "0.10 eV (26%)"}, "top_eV": {"r²SCAN+rVV10": -3.94, "rev-vdW-DF2": -3.54, "optB88-vdW": -3.42, "spread": "0.52 eV (13%)"}, "reaction_energy_eV": {"r²SCAN+rVV10": -5.67, "rev-vdW-DF2": -5.12, "optB88-vdW": -4.99, "spread": "0.68 eV (12%)"}, "vibrations": "calculated and estimated", "log10_prefactor_per_second_at_250_C": 13.0, "notes_on_the_results": {"doubts": ["Its reaction energy is that of a lower form of the product, to which no way was calculated."]}}, "log10_rate_of_the_fastest_reaction_per_site_per_second": {"r²SCAN+rVV10": [4.2, 4.1, 4.1], "rev-vdW-DF2": [4.2, 4.1, 4.1], "optB88-vdW": [4.2, 4.1, 4.1], "spread": [0.0, 0.0, 0.0]}, "other_reactions": [{"equation": "Mo(NMe₂)₄ → Mo(NMe₂)₃* + NMe₂*", "doubts": ["Some of these results are doubtful; see the notes after them."], "r²SCAN+rVV10": {"top_eV": -4.27, "reaction_energy_eV": -5.16}, "notes_on_the_results": {"doubts": ["One of its bonds parts where no saddle was located, so its saddle is that of another stage."]}}], "notes_on_the_results": {"doubts": ["The bound molecule has a bond far longer than in the gas (Mo–N, by 21%), so it's only loosely called whole."]}}, "AlN": {"cell": "1.00 nm², 144 atoms before the gas, 1×1 k-points and 510 eV", "doubts": ["Some of these results are doubtful; see the notes after them."], "whole_molecule": {"held_by": "no bond or hydrogen bond, going by distances", "shortest_distances_Å": {"its H to the face's H": 2.27}, "bader_charge_of_the_bound_molecule_e": -0.01, "binding_energy_eV": {"r²SCAN+rVV10": -0.67, "rev-vdW-DF2": -0.57, "optB88-vdW": -0.85, "HSE06-D3(BJ)": -0.7, "spread": "0.28 eV (42%)"}, "vibrations": "calculated", "desorption": {"log10_prefactor_per_second_at_250_C": 17.4, "log10_rate_constant_per_second": {"r²SCAN+rVV10": [10.7, 12.0, 12.8], "rev-vdW-DF2": [11.8, 12.9, "at once"], "optB88-vdW": [8.5, 10.3, 11.4], "HSE06-D3(BJ)": [10.2, 11.6, 12.5], "spread": [3.3, 2.6, null]}}}, "fastest_reaction_by_r²SCAN+rVV10_at_250_C": {"equation": "N–H* + Mo(NMe₂)₄ → N–Mo(NMe₂)₃* + HNMe₂", "doubts": ["Some of these results are doubtful; see the notes after them."], "sort": "exchange of its NMe₂ with the face's N–H", "lengths_at_its_top_Å": {"N–H, parting": 2.45, "H–N, forming": 1.02, "Mo–N, forming": 2.96}, "barrier_eV": {"r²SCAN+rVV10": 1.49, "rev-vdW-DF2": 1.64, "optB88-vdW": 1.53, "HSE06-D3(BJ)": 1.64, "spread": "0.15 eV (10%)"}, "top_eV": {"r²SCAN+rVV10": 0.82, "rev-vdW-DF2": 1.07, "optB88-vdW": 0.68, "HSE06-D3(BJ)": 0.94, "spread": "0.39 eV (48%)"}, "reaction_energy_with_the_by_product_in_the_gas_eV": {"r²SCAN+rVV10": -0.29, "rev-vdW-DF2": -0.05, "optB88-vdW": -0.31, "HSE06-D3(BJ)": -0.23, "spread": "0.26 eV (90%)"}, "the_same_with_the_product_settled_to_a_lower_form_which_the_rates_do_not_use_eV": {"r²SCAN+rVV10": -0.66, "rev-vdW-DF2": -0.1, "optB88-vdW": -0.37, "HSE06-D3(BJ)": -0.59, "spread": "0.56 eV (85%)"}, "vibrations": "calculated", "log10_prefactor_per_second_at_250_C": 9.0, "notes_on_the_results": {"doubts": ["Another proposed path, which might be lower, came to nothing in DFT.", "On its path the molecule comes near its periodic image, so the values include that contact."]}}, "log10_rate_of_the_fastest_reaction_per_site_per_second": {"r²SCAN+rVV10": [-16.1, -13.9, -12.4], "rev-vdW-DF2": [-19.0, -16.3, -14.4], "optB88-vdW": [-14.4, -12.5, -11.2], "HSE06-D3(BJ)": [-17.4, -15.0, -13.3], "spread": [4.6, 3.8, 3.2]}, "notes_on_the_results": {"doubts": ["D3's coefficients for Mo switch near these structures, by a step of about 0.15 eV for each such atom, so HSE06-D3(BJ)'s values are less sure."]}}}, "co_reactant_on_the_clean_surface": {"Mo(110)": {"cell": "1.12 nm², 64 atoms before the gas, 3×3 k-points and 510 eV", "whole_molecule": {"held_by": "2 bonds between its H and the face's Mo", "shortest_distances_Å": {"its H to the face's Mo": 1.88}, "its_most_stretched_bond": "H–H, by 17%", "bader_charge_of_the_bound_molecule_e": -0.17, "binding_energy_eV": {"r²SCAN+rVV10": -0.5, "rev-vdW-DF2": -0.4, "optB88-vdW": -0.35, "spread": "0.15 eV (30%)"}, "vibrations": "calculated", "desorption": {"log10_prefactor_per_second_at_250_C": 14.5, "log10_rate_constant_per_second": {"r²SCAN+rVV10": [9.2, 10.2, 10.9], "rev-vdW-DF2": [10.3, 11.1, 11.7], "optB88-vdW": [10.9, 11.6, 12.1], "spread": [1.7, 1.4, 1.2]}}}, "fastest_reaction_by_r²SCAN+rVV10_at_250_C": {"equation": "H₂ → H* + H*", "sort": "scission of its H–H bond", "lengths_at_its_top_Å": {"H–H, parting": 1.06}, "bader_charge_of_the_gas's_atoms_at_its_end_e": -0.98, "barrier_eV": {"r²SCAN+rVV10": 0.05, "rev-vdW-DF2": 0.07, "optB88-vdW": 0.08, "spread": "0.03 eV"}, "top_eV": {"r²SCAN+rVV10": -0.45, "rev-vdW-DF2": -0.34, "optB88-vdW": -0.27, "spread": "0.18 eV (40%)"}, "reaction_energy_eV": {"r²SCAN+rVV10": -1.62, "rev-vdW-DF2": -1.41, "optB88-vdW": -1.33, "spread": "0.29 eV (18%)"}, "vibrations": "calculated"}, "log10_rate_of_the_fastest_reaction_per_site_per_second": {"r²SCAN+rVV10": [6.3, 6.2, 6.2], "rev-vdW-DF2": [6.3, 6.2, 6.1], "optB88-vdW": [6.2, 6.2, 6.1], "spread": [0.1, 0.0, 0.1]}}}, "co_reactant_on_what_the_precursor_leaves_at_250_C": {"AlN": {"the_fragment": "It's the product of N–H* + Mo(NMe₂)₄ → N–Mo(NMe₂)₃* + HNMe₂. The fragment is taken as given. By r²SCAN+rVV10 at 250 °C and 10 Pa it forms at 10^-13.9 s⁻¹ for each site. That first reaction has doubts of its own. An atom that is called the face's may be the fragment's.", "cell": "1.00 nm², 171 atoms before the gas, 1×1 k-points and 510 eV", "doubts": ["Some of these results are doubtful; see the notes after them."], "whole_molecule": {"held_by": "no bond or hydrogen bond, going by distances", "shortest_distances_Å": {"its H to the face's H": 2.57}, "bader_charge_of_the_bound_molecule_e": 0.0, "binding_energy_eV": {"r²SCAN+rVV10": -0.09, "rev-vdW-DF2": -0.1, "optB88-vdW": -0.13, "HSE06-D3(BJ)": -0.1, "spread": "0.04 eV"}, "vibrations": "calculated", "desorption": {"log10_prefactor_per_second_at_250_C": 12.4, "log10_rate_constant_per_second": {"r²SCAN+rVV10": [12.4, 12.5, 12.4], "rev-vdW-DF2": [12.3, 12.4, 12.4], "optB88-vdW": [11.9, 12.0, 12.1], "HSE06-D3(BJ)": [12.2, 12.3, 12.3], "spread": [0.5, 0.5, 0.3]}}}, "fastest_reaction_by_r²SCAN+rVV10_at_250_C": {"equation": "Mo(NMe₂)₃* + H₂ → MoH(NMe₂)₂* + HNMe₂", "sort": "transfer of its hydrogen to the fragment's NMe₂", "lengths_at_its_top_Å": {"H–H, parting": 0.91, "H–N, forming": 1.47, "Mo–H, forming": 1.88}, "barrier_eV": {"r²SCAN+rVV10": 1.22, "rev-vdW-DF2": 1.22, "optB88-vdW": 1.31, "HSE06-D3(BJ)": 1.2, "spread": "0.11 eV (9%)"}, "top_eV": {"r²SCAN+rVV10": 1.13, "rev-vdW-DF2": 1.12, "optB88-vdW": 1.18, "HSE06-D3(BJ)": 1.1, "spread": "0.08 eV (7%)"}, "reaction_energy_with_the_by_product_in_the_gas_eV": {"r²SCAN+rVV10": 0.07, "rev-vdW-DF2": 0.09, "optB88-vdW": 0.2, "HSE06-D3(BJ)": -0.13, "spread": "0.33 eV"}, "desorption_barrier_of_the_by_product_eV": "The products lie under 0.1 eV higher apart than where the path ended, which may be a strained state.", "vibrations": "calculated", "log10_prefactor_per_second_at_250_C": 9.9}, "log10_rate_of_the_fastest_reaction_per_site_per_second": {"r²SCAN+rVV10": [-11.0, -8.2, -6.3], "rev-vdW-DF2": [-10.8, -8.1, -6.2], "optB88-vdW": [-11.5, -8.6, -6.7], "HSE06-D3(BJ)": [-10.5, -7.9, -6.0], "spread": [1.0, 0.7, 0.7]}, "notes_on_the_results": {"doubts": ["D3's coefficients for Mo switch near these structures, by a step of about 0.15 eV for each such atom, so HSE06-D3(BJ)'s values are less sure."]}}}, "comparison": {"about": "These are calculated steps on ideal slabs, and no forecast of whether or where a film grows, even where the methods agree. A rule that we built on such steps called 22 of 50 published cases of selective deposition rightly (44%), where always saying “no selectivity” gets 25. What follows comes from the same states as the rates above. The precursor's uptake is how often an empty site gains it for at least a second. Where the bound molecule stays that long, every collision is assumed to count, less any that a calculated saddle before that state turns back. Otherwise it's the collisions times the chance of its likeliest reaction that leaves its central atom there. It has a range where a product can fall back or carry that atom off, or where the whole molecule, if it ignored its neighbours, would fill most sites but leaves within a second, as the further step that uses that state up takes a second or no time. Where r²SCAN+rVV10 has a by-product leave within that second, its calculated exit is the further step, and gives no range.", "log10_of_the_precursor's_uptake_on_Mo(110)_over_that_on_AlN": {"r²SCAN+rVV10": [20.3, 18.0, 16.5], "rev-vdW-DF2": [23.2, 20.4, 18.5], "optB88-vdW": [18.6, 16.7, 15.3], "spread": [4.6, 3.7, 3.2]}, "at_250_C": "By r²SCAN+rVV10, on Mo(110) the precursor binds by 4.3 eV and stays, and is assumed to be taken up at every collision, which is an upper limit, as any barrier on its way in is left out. On Mo(110) its bound state already has a bond far longer than in the gas, and so is partly reacted. On AlN the precursor is taken up by reacting (N–H* + Mo(NMe₂)₄ → N–Mo(NMe₂)₃* + HNMe₂), at under 10^-10 s⁻¹. On AlN that reaction may have an easier way than the one that is given, so the rate may be too low. Its calculated uptake is at least tenfold faster on Mo(110) by all 3 methods."}, "run_times": {"about": "Measured hours of all the calculations that this pair draws on, most of which other records share. A card is a GPU.", "programs": ["dft", "dft", "PET-MAD-S 1.6.0", "simple-dftd3 1.7"], "r²SCAN+rVV10": {"core_hours": 662.46}, "rev-vdW-DF2": {"core_hours": 46.26}, "optB88-vdW": {"core_hours": 48.0}, "HSE06-D3(BJ)": {"core_hours": 38.64, "card_hours": 0.01}, "searches, and other runs": {"core_hours": 152.46, "card_hours": 0.1}}}